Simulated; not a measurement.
{"formula": "C30H22Cl4CuN8O4", "space_group": "P-1", "property": "Bader charges", "method": {"name": "r²SCAN+rVV10, with Bader's analysis of the density", "program": "our DFT code", "known_error": "In our tests on over 100 crystals, our DFT code's and VASP's mean charges of an element differed by 0.01 e in the median, and by about 0.3 e at most, in perchlorates, where our DFT code's match a calculation with all the electrons."}, "notes": ["Sites are numbered by element in the order of the structure's list, and are given only where an element's atoms differ by 0.05 e or more.", "A Bader charge is not an oxidation state: in a salt it's usually smaller, and in an alloy it also counts how the atoms share the space.", "Our own script averages the atoms' charges, and gives any maximum of the density on a bond between two like atoms of a non-metal or metalloid to those atoms.", "The remaining notes are on the crystal's structure and ground state.", "Without a U, the gap in r²SCAN+rVV10 of a compound with moments on an open d shell can be several times too narrow.", "r²SCAN+rVV10 can choose the wrong magnetic order, or give one to a crystal that really has none."], "caution": "The crystal's structure or ground state is in some doubt; see the notes after the results.", "values": {"mean_charges_e": {"Cu": 1.2, "C": 0.35, "O": -1.21, "N": -0.94, "H": 0.07, "Cl": -0.21}, "charges_of_unlike_sites_e": {"C1": 0.0, "C2": 0.01, "C3": 0.35, "C4": -0.01, "C5": 1.36, "C6": 0.51, "C7": 0.09, "C8": 0.32, "C9": 0.03, "C10": 0.02, "C11": -0.02, "C12": 0.1, "C13": 1.44, "C14": 0.09, "C15": 0.92, "N1": -0.58, "N2": -0.58, "N3": -1.27, "N4": -1.32, "H1": 0.03, "H2": 0.09, "H3": 0.02, "H4": 0.13, "H5": 0.08, "H6": 0.04, "H7": 0.09, "H8": 0.07, "H9": 0.1, "H10": 0.06, "H11": 0.03}, "mean_basin_volumes_Å3": {"Cu": 9.3, "C": 8.8, "O": 15.3, "N": 13.3, "H": 6.3, "Cl": 31.1}}, "structure": {"cell": {"a": 7.495, "b": 7.932, "c": 13.002, "alpha": 75.54, "beta": 89.95, "gamma": 74.61}, "sites": [["Cu", "1a", 0, 0, 0], ["C", "2i", 0.0294, 0.9948, 0.7045], ["C", "2i", 0.0459, 0.9071, 0.3969], ["C", "2i", 0.089, 0.0314, 0.214], ["C", "2i", 0.1447, 0.379, 0.3474], ["C", "2i", 0.1631, 0.622, 0.0863], ["C", "2i", 0.1816, 0.5919, 0.9812], ["C", "2i", 0.2375, 0.8416, 0.4181], ["C", "2i", 0.2388, 0.5119, 0.28], ["C", "2i", 0.2797, 0.9587, 0.2324], ["C", "2i", 0.3052, 0.4316, 0.9662], ["C", "2i", 0.3223, 0.3972, 0.8586], ["C", "2i", 0.3547, 0.8678, 0.3353], ["C", "2i", 0.4009, 0.338, 0.16], ["C", "2i", 0.4144, 0.3115, 0.0535], ["C", "2i", 0.4407, 0.837, 0.9567], ["O", "2i", 0.0586, 0.7624, 0.1042], ["O", "2i", 0.5028, 0.2387, 0.2371], ["N", "2i", 0.0133, 0.1324, 0.1092], ["N", "2i", 0.0867, 0.71, 0.8922], ["N", "2i", 0.2623, 0.489, 0.1712], ["N", "2i", 0.3182, 0.9577, 0.9638], ["H", "2i", 0.01, 0.391, 0.3101], ["H", "2i", 0.0434, 0.117, 0.5387], ["H", "2i", 0.1234, 0.4095, 0.4247], ["H", "2i", 0.1782, 0.9399, 0.7212], ["H", "2i", 0.1569, 0.6504, 0.2713], ["H", "2i", 0.2305, 0.2399, 0.3606], ["H", "2i", 0.2165, 0.3321, 0.8441], ["H", "2i", 0.302, 0.5223, 0.7962], ["H", "2i", 0.37, 0.9778, 0.1681], ["H", "2i", 0.3764, 0.494, 0.3156], ["H", "2i", 0.4562, 0.304, 0.8538], ["Cl", "2i", 0.3271, 0.7334, 0.5466], ["Cl", "2i", 0.4078, 0.2116, 0.6409]], "relaxed_in": "r²SCAN+rVV10", "starting_structure": "a measured one from the Crystallography Open Database"}, "ground_state": {"method": "r²SCAN+rVV10", "program": "our DFT code", "energy_above_hull_meV_per_atom": 329, "magnetic_order": "ferromagnetic", "kind_of_order_is_decided_in_this_method": false}, "notes_on_the_results": {"notes": ["The basins leave out 2% of the cell, where the density is under 0.001 electrons per bohr³.", "The remaining notes are on the crystal's structure and ground state.", "Its volume ends 7% smaller than in the measured structure from which it began. The calculation leaves out thermal and zero-point expansion.", "The magnetic order is undecided, since the lowest states are too close to rank with confidence. The spins lie 7.5 Å or more apart and hardly couple, so they would be paramagnetic at all but the lowest temperatures."]}, "run_times": {"this_property": ["Our DFT code, r²SCAN+rVV10 single point with Bader charges (69 atoms, 72 k-points, spin-polarised): 2.1 min on 16 vCPUs (AMD EPYC)."]}}